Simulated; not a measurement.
{"series": "Ions by the loss of X from Mg(NEt2)X, in the gas", "what_changes": "the ligand X", "about": "These values are gathered from the members' own records, and the series may have further members that aren't given here. A pair of members is compared in the methods that have both. The methods disagree on it if two put it in opposite orders, each by more than any stated margin, and it's otherwise too close to tell if one is within that margin. Signs are counted likewise. A percentage is null where the mean size is within the margin. Agreement between methods doesn't show that they're right.", "quantities": [{"quantity": "the threshold at 0 K of dissociative attachment, with the electron on what is lost, in eV", "methods_and_checks": ["A threshold is the least energy that an electron has to bring for the parts at rest, with no barrier or resonance calculated, and a negative one means that the step gives out energy. Single points in PySCF, in a triple-zeta basis with diffuse functions (quadruple zeta for CCSD(T)), on ωB97X-D3(BJ) structures, with a shared spin–orbit shift and, unless the value is vertical, zero-point energy. A member may never have been made. Each ion has the lowest form that any start reached. Other isomers weren't searched for, and may lie lower. Thresholds of attachment aren't checked against measurements."], "members": [{"member": "e⁻ + MgCp(NEt2) → Mg(NEt2) + Cp⁻ (X = Cp)", "ωB97M-V": 1.93, "PBE0-D3(BJ)": 1.77, "r²SCAN-D4": 1.77, "B2GP-PLYP-D3(BJ)": 1.81}, {"member": "e⁻ + MgH(NEt2) → Mg(NEt2) + H⁻ (X = H)", "ωB97M-V": 2.39, "PBE0-D3(BJ)": 2.25, "r²SCAN-D4": 2.2, "B2GP-PLYP-D3(BJ)": 2.41, "CCSD(T)": 2.31}, {"member": "e⁻ + MgCl(NEt2) → Mg(NEt2) + Cl⁻ (X = Cl)", "ωB97M-V": 1.43, "PBE0-D3(BJ)": 1.27, "r²SCAN-D4": 1.28, "B2GP-PLYP-D3(BJ)": 1.36, "CCSD(T)": 1.41}, {"member": "e⁻ + Mg(NH2)(NEt2) → Mg(NEt2) + NH2⁻ (X = NH2, amido)", "ωB97M-V": 3.06, "PBE0-D3(BJ)": 2.89, "r²SCAN-D4": 2.85, "B2GP-PLYP-D3(BJ)": 2.95, "CCSD(T)": 2.95}, {"member": "e⁻ + Mg(NEt2)(OH) → Mg(NEt2) + OH⁻ (X = OH, hydroxo)", "ωB97M-V": 3.09, "PBE0-D3(BJ)": 2.9, "r²SCAN-D4": 2.91, "B2GP-PLYP-D3(BJ)": 2.97, "CCSD(T)": 3.03}], "agreement": {"margin": 0.05, "all methods": {"on_each_member's_sign": {"agree": 5, "disagree": 0}, "on_each_pair's_order": {"agree": 9, "disagree": 0, "too_close_to_tell": 1}}, "PBE0-D3(BJ) against ωB97M-V": {"on_each_member's_sign": {"agree": 5, "disagree": 0}, "on_each_pair's_order": {"agree": 9, "disagree": 0, "too_close_to_tell": 1}, "mean_difference": -0.164, "mean_absolute_difference_as_percent_of_the_mean_size": 6.9, "mean_absolute_difference_in_changes_between_members_as_percent_of_their_mean_size": 2.5}, "r²SCAN-D4 against ωB97M-V": {"on_each_member's_sign": {"agree": 5, "disagree": 0}, "on_each_pair's_order": {"agree": 9, "disagree": 0, "too_close_to_tell": 1}, "mean_difference": -0.178, "mean_absolute_difference_as_percent_of_the_mean_size": 7.5, "mean_absolute_difference_in_changes_between_members_as_percent_of_their_mean_size": 3.4}, "B2GP-PLYP-D3(BJ) against ωB97M-V": {"on_each_member's_sign": {"agree": 5, "disagree": 0}, "on_each_pair's_order": {"agree": 9, "disagree": 0, "too_close_to_tell": 1}, "mean_difference": -0.08, "mean_absolute_difference_as_percent_of_the_mean_size": 3.7, "mean_absolute_difference_in_changes_between_members_as_percent_of_their_mean_size": 7.4}, "CCSD(T) against ωB97M-V": {"on_each_member's_sign": {"agree": 4, "disagree": 0}, "on_each_pair's_order": {"agree": 5, "disagree": 0, "too_close_to_tell": 1}, "mean_difference": -0.0675, "mean_absolute_difference_as_percent_of_the_mean_size": 2.7, "mean_absolute_difference_in_changes_between_members_as_percent_of_their_mean_size": 5.1}}}, {"quantity": "the threshold at 0 K of dissociative ionisation, in eV", "methods_and_checks": ["A threshold is the least energy that an electron has to bring for the parts at rest, with no barrier or resonance calculated, and a negative one means that the step gives out energy. Single points in PySCF, in a triple-zeta basis with diffuse functions (quadruple zeta for CCSD(T)), on ωB97X-D3(BJ) structures, with a shared spin–orbit shift and, unless the value is vertical, zero-point energy. A member may never have been made. Each ion has the lowest form that any start reached. Other isomers weren't searched for, and may lie lower. The check that follows covers only the members that are marked as within it. On 16 measured thresholds of dissociative ionisation (of halomethanes, three hydrides and three carbonyls), ωB97M-V is off by a mean of 0.25 eV (2.1%), which passes the limit of 3% that was set beforehand, as do its trends."], "members": [{"member": "e⁻ + MgCp(NEt2) → Mg(NEt2)⁺ (rearranged) + Cp + 2 e⁻ (X = Cp)", "note": "Mg(NEt2)⁺ has 1 new Mg–C contact at a bonding distance (2.39 Å). So this value isn't comparable with an intact ion's.", "ωB97M-V": 10.17, "PBE0-D3(BJ)": 10.13, "r²SCAN-D4": 10.08, "B2GP-PLYP-D3(BJ)": 10.22}, {"member": "e⁻ + MgH(NEt2) → Mg(NEt2)⁺ (rearranged) + H + 2 e⁻ (X = H)", "note": "Mg(NEt2)⁺ has 1 new Mg–C contact at a bonding distance (2.39 Å). So this value isn't comparable with an intact ion's.", "ωB97M-V": 9.6, "PBE0-D3(BJ)": 9.46, "r²SCAN-D4": 9.49, "B2GP-PLYP-D3(BJ)": 9.49, "CCSD(T)": 9.57}, {"member": "e⁻ + MgCl(NEt2) → Mg(NEt2)⁺ (rearranged) + Cl + 2 e⁻ (X = Cl)", "note": "Mg(NEt2)⁺ has 1 new Mg–C contact at a bonding distance (2.39 Å). So this value isn't comparable with an intact ion's.", "ωB97M-V": 11.47, "PBE0-D3(BJ)": 11.42, "r²SCAN-D4": 11.47, "B2GP-PLYP-D3(BJ)": 11.44, "CCSD(T)": 11.47}, {"member": "e⁻ + Mg(NH2)(NEt2) → Mg(NEt2)⁺ (rearranged) + NH2 + 2 e⁻ (X = NH2, amido)", "note": "Mg(NEt2)⁺ has 1 new Mg–C contact at a bonding distance (2.39 Å). So this value isn't comparable with an intact ion's.", "ωB97M-V": 10.18, "PBE0-D3(BJ)": 10.06, "r²SCAN-D4": 10.0, "B2GP-PLYP-D3(BJ)": 10.16, "CCSD(T)": 10.21}, {"member": "e⁻ + Mg(NEt2)(OH) → Mg(NEt2)⁺ (rearranged) + OH + 2 e⁻ (X = OH, hydroxo)", "note": "Mg(NEt2)⁺ has 1 new Mg–C contact at a bonding distance (2.39 Å). So this value isn't comparable with an intact ion's.", "ωB97M-V": 11.24, "PBE0-D3(BJ)": 11.11, "r²SCAN-D4": 11.14, "B2GP-PLYP-D3(BJ)": 11.28, "CCSD(T)": 11.35}], "agreement": {"margin": 0.05, "all methods": {"on_each_member's_sign": {"agree": 5, "disagree": 0}, "on_each_pair's_order": {"agree": 9, "disagree": 0, "too_close_to_tell": 1}}, "PBE0-D3(BJ) against ωB97M-V": {"on_each_member's_sign": {"agree": 5, "disagree": 0}, "on_each_pair's_order": {"agree": 9, "disagree": 0, "too_close_to_tell": 1}, "mean_difference": -0.096, "mean_absolute_difference_as_percent_of_the_mean_size": 0.9, "mean_absolute_difference_in_changes_between_members_as_percent_of_their_mean_size": 5.8}, "r²SCAN-D4 against ωB97M-V": {"on_each_member's_sign": {"agree": 5, "disagree": 0}, "on_each_pair's_order": {"agree": 9, "disagree": 0, "too_close_to_tell": 1}, "mean_difference": -0.096, "mean_absolute_difference_as_percent_of_the_mean_size": 0.9, "mean_absolute_difference_in_changes_between_members_as_percent_of_their_mean_size": 7.9}, "B2GP-PLYP-D3(BJ) against ωB97M-V": {"on_each_member's_sign": {"agree": 5, "disagree": 0}, "on_each_pair's_order": {"agree": 9, "disagree": 0, "too_close_to_tell": 1}, "mean_difference": -0.014, "mean_absolute_difference_as_percent_of_the_mean_size": 0.5, "mean_absolute_difference_in_changes_between_members_as_percent_of_their_mean_size": 8.1}, "CCSD(T) against ωB97M-V": {"on_each_member's_sign": {"agree": 4, "disagree": 0}, "on_each_pair's_order": {"agree": 6, "disagree": 0}, "mean_difference": 0.0275, "mean_absolute_difference_as_percent_of_the_mean_size": 0.4, "mean_absolute_difference_in_changes_between_members_as_percent_of_their_mean_size": 6.7}}}, {"quantity": "the threshold at 0 K of dissociative attachment, with the electron on what remains, in eV", "methods_and_checks": ["A threshold is the least energy that an electron has to bring for the parts at rest, with no barrier or resonance calculated, and a negative one means that the step gives out energy. Single points in PySCF, in a triple-zeta basis with diffuse functions (quadruple zeta for CCSD(T)), on ωB97X-D3(BJ) structures, with a shared spin–orbit shift and, unless the value is vertical, zero-point energy. A member may never have been made. Each ion has the lowest form that any start reached. Other isomers weren't searched for, and may lie lower. Thresholds of attachment aren't checked against measurements."], "members": [{"member": "e⁻ + MgCp(NEt2) → Mg(NEt2)⁻ + Cp (X = Cp)", "ωB97M-V": 2.6, "PBE0-D3(BJ)": 2.5, "r²SCAN-D4": 2.54, "B2GP-PLYP-D3(BJ)": 2.68}, {"member": "e⁻ + MgH(NEt2) → Mg(NEt2)⁻ + H (X = H)", "ωB97M-V": 2.03, "PBE0-D3(BJ)": 1.83, "r²SCAN-D4": 1.95, "B2GP-PLYP-D3(BJ)": 1.95, "CCSD(T)": 1.92}, {"member": "e⁻ + MgCl(NEt2) → Mg(NEt2)⁻ + Cl (X = Cl)", "ωB97M-V": 3.9, "PBE0-D3(BJ)": 3.79, "r²SCAN-D4": 3.92, "B2GP-PLYP-D3(BJ)": 3.9, "CCSD(T)": 3.82}, {"member": "e⁻ + Mg(NH2)(NEt2) → Mg(NEt2)⁻ + NH2 (X = NH2, amido)", "ωB97M-V": 2.61, "PBE0-D3(BJ)": 2.42, "r²SCAN-D4": 2.45, "B2GP-PLYP-D3(BJ)": 2.63, "CCSD(T)": 2.56}, {"member": "e⁻ + Mg(NEt2)(OH) → Mg(NEt2)⁻ + OH (X = OH, hydroxo)", "ωB97M-V": 3.68, "PBE0-D3(BJ)": 3.47, "r²SCAN-D4": 3.6, "B2GP-PLYP-D3(BJ)": 3.74, "CCSD(T)": 3.7}], "agreement": {"margin": 0.05, "all methods": {"on_each_member's_sign": {"agree": 5, "disagree": 0}, "on_each_pair's_order": {"agree": 9, "disagree": 0, "too_close_to_tell": 1}}, "PBE0-D3(BJ) against ωB97M-V": {"on_each_member's_sign": {"agree": 5, "disagree": 0}, "on_each_pair's_order": {"agree": 9, "disagree": 0, "too_close_to_tell": 1}, "mean_difference": -0.162, "mean_absolute_difference_as_percent_of_the_mean_size": 5.5, "mean_absolute_difference_in_changes_between_members_as_percent_of_their_mean_size": 6.4}, "r²SCAN-D4 against ωB97M-V": {"on_each_member's_sign": {"agree": 5, "disagree": 0}, "on_each_pair's_order": {"agree": 9, "disagree": 0, "too_close_to_tell": 1}, "mean_difference": -0.072, "mean_absolute_difference_as_percent_of_the_mean_size": 2.7, "mean_absolute_difference_in_changes_between_members_as_percent_of_their_mean_size": 7.9}, "B2GP-PLYP-D3(BJ) against ωB97M-V": {"on_each_member's_sign": {"agree": 5, "disagree": 0}, "on_each_pair's_order": {"agree": 9, "disagree": 0, "too_close_to_tell": 1}, "mean_difference": 0.016, "mean_absolute_difference_as_percent_of_the_mean_size": 1.6, "mean_absolute_difference_in_changes_between_members_as_percent_of_their_mean_size": 7.9}, "CCSD(T) against ωB97M-V": {"on_each_member's_sign": {"agree": 4, "disagree": 0}, "on_each_pair's_order": {"agree": 6, "disagree": 0}, "mean_difference": -0.055, "mean_absolute_difference_as_percent_of_the_mean_size": 2.1, "mean_absolute_difference_in_changes_between_members_as_percent_of_their_mean_size": 6.3}}}]}